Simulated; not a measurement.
{"formula": "MgHgO2", "space_group": "C2/c", "property": "Seebeck coefficient against doping and temperature", "of": {"carriers": "electrons"}, "method": {"name": "Boltzmann equation at a constant relaxation time, on r²SCAN's bands with spin–orbit coupling", "program": "The DFT code and BoltzTraP2 26.3.1", "known_error": "In our only tests with gaps over 1 eV in r²SCAN, on three oxides and TiCoSb, whose gaps reach 2.2 eV, it fell short of all 14 measured coefficients, typically by a third."}, "notes": ["BoltzTraP2 interpolated the bands from 431 k-points that symmetry leaves distinct, and misses further points near the edges by about 1 meV.", "Each mass is that of one parabolic band with as many electrons and the same conductivity or Seebeck coefficient.", "The values without an axis are for grains of all orientations side by side. In so low a symmetry the axes are the conductivity's principal ones, which are found anew at each doping and temperature.", "While one sign of carrier conducts, the coefficient depends on how the relaxation time changes with energy, and not on its length. The second set of values has scattering in proportion to the density of states, which in doped crystals missed measurements by more, nearly always falling short, and sometimes had the wrong sign.", "Doping only moves the Fermi level in the static crystal's bands, which is crude at 10²¹ per cm³. Phonon drag and polarons are left out, and whether the crystal can be so doped or so heated isn't calculated.", "The remaining notes are on the crystal's structure and ground state.", "The gap in r²SCAN is typically 20 to 30% too narrow, by our tests."], "structure": {"cell": {"a": 12.471, "b": 3.141, "c": 5.713, "beta": 111.36}, "sites": [["Mg", "4c", 0.25, 0.25, 0], ["Hg", "4a", 0, 0, 0], ["O", "8f", 0.1598, 0.2361, 0.5985]], "relaxed_in": "r²SCAN", "starting_structure": "a calculated one from the Alexandria database"}, "values": {"net_doping_per_cm3": [1e+18, 1e+19, 1e+20, 1e+21], "seebeck_coefficient_microvolt_per_K": {"300 K": [-427, -235, -85, -39], "600 K": [-531, -335, -164, -72], "900 K": [-606, -409, -227, -99]}, "seebeck_coefficient_with_scattering_by_density_of_states_microvolt_per_K": {"300 K": [-375, -188, -48, -15], "600 K": [-463, -268, -92, -25], "900 K": [-518, -321, -136, -36]}, "seebeck_coefficient_by_axis_microvolt_per_K": {"best conducting": {"300 K": [-428, -236, -84, -30], "600 K": [-525, -329, -152, -57], "900 K": [-588, -391, -207, -84]}, "second": {"300 K": [-426, -234, -84, -47], "600 K": [-549, -355, -195, -84], "900 K": [-643, -447, -267, -112]}, "third": {"300 K": [-426, -234, -88, -43], "600 K": [-530, -335, -166, -78], "900 K": [-610, -413, -233, -108]}}, "conductivity_over_relaxation_time_1e18_per_ohm_m_s": {"300 K": [0.053, 0.53, 5.1, 41], "600 K": [0.051, 0.51, 4.9, 40], "900 K": [0.048, 0.48, 4.6, 38]}, "conductivity_over_relaxation_time_by_axis_1e18_per_ohm_m_s": {"best conducting": {"300 K": [0.096, 0.95, 9.3, 52], "600 K": [0.091, 0.9, 8.6, 51], "900 K": [0.081, 0.8, 7.5, 49]}, "second": {"300 K": [0.032, 0.32, 3.0, 45], "600 K": [0.031, 0.31, 3.2, 43], "900 K": [0.034, 0.34, 3.5, 41]}, "third": {"300 K": [0.031, 0.31, 2.9, 26], "600 K": [0.031, 0.31, 2.9, 26], "900 K": [0.029, 0.29, 2.8, 25]}}, "fermi_level_above_the_conduction_band_bottom_eV": {"300 K": [-0.06, 0.0, 0.12, 0.39], "600 K": [-0.18, -0.06, 0.1, 0.38], "900 K": [-0.33, -0.15, 0.05, 0.36]}, "conductivity_mass_in_electron_masses": {"300 K": [0.53, 0.53, 0.56, 0.69], "600 K": [0.55, 0.56, 0.58, 0.71], "900 K": [0.59, 0.59, 0.61, 0.73]}, "seebeck_mass_in_electron_masses": {"300 K": [0.6, 0.6, 0.64, 1.3], "600 K": [0.67, 0.67, 0.75, 1.2], "900 K": [0.79, 0.8, 0.87, 1.2]}, "highest_power_factor_over_relaxation_time_1e10_W_per_m_K2_s": {"300 K": 6.4, "600 K": 21, "900 K": 38}, "doping_at_that_power_factor_per_cm3": {"300 K": 8e+20, "600 K": 8e+20, "900 K": 8e+20}, "seebeck_coefficient_at_that_power_factor_microvolt_per_K": {"300 K": -43, "600 K": -81, "900 K": -112}, "with_a_coefficient_of_at_least_100_microvolt_per_K": {"highest_power_factor_over_relaxation_time_1e10_W_per_m_K2_s": {"300 K": 3.8, "600 K": 20}, "doping_at_that_power_factor_per_cm3": {"300 K": 5e+19, "600 K": 4e+20}, "seebeck_coefficient_at_that_power_factor_microvolt_per_K": {"300 K": -123, "600 K": -100}}, "gap_of_these_bands_eV": 2.43}, "ground_state": {"method": "r²SCAN", "program": "dft", "energy_above_hull_meV_per_atom": 48, "magnetic_order": "none"}, "notes_on_the_results": {"notes": ["The bands have a gap of 2.43 eV, against a gap of 2.42 eV without spin–orbit coupling.", "Within 0.3 eV of their bottom, the conduction bands have minima at Γ (one valley) and at a point near k = (0.58, 0, −0.07) (2 valleys, 0.21 eV higher). Here k is in the reciprocal axes of the conventional cell. Valleys with a barrier of under 15 meV between them count as one.", "The highest power factor is sought among the dopings of 10¹⁷ to 10²¹ per cm³ that give the coefficient the carriers' own sign, and leave the Fermi level within 0.5 eV of the gap. At 300 and 600 K its coefficient is under 100 μV/K in size, so the carriers' own conduction of heat would leave a poor thermoelectric.", "The remaining notes are on the crystal's structure and ground state.", "The crystal lies 48 meV per atom above another structure of this formula, one built by analogy with a form of CaHgO₂, in space group R-3m."]}, "run_times": {"this_property": ["r²SCAN+SOC single point with band energies, 3 runs (8 atoms, 80 k-points): from 11 s (bands at 121 k-points) to 18 s (bands at 238 k-points) on 16 vCPUs (AMD EPYC), summing to 43 s.", "BoltzTraP2, band interpolation and Boltzmann transport (8 atoms, 8 bands, 431 irreducible k-points): 11 s on 4 vCPUs (AMD EPYC).", "BoltzTraP2, band interpolation and search for valleys (8 atoms, 8 bands, 431 irreducible k-points): 7 s on 4 vCPUs (AMD EPYC).", "Together these used 13 vCPU-minutes."]}}